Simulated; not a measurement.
{"formula": "Ca3La3Ge4", "space_group": "Amm2", "property": "Bader charges", "method": {"name": "r²SCAN, with Bader's analysis of the density", "program": "our DFT code", "known_error": "In our tests on over 100 crystals, our DFT code's and VASP's mean charges of an element differed by 0.01 e in the median, and by about 0.3 e at most, in perchlorates, where our DFT code's match a calculation with all the electrons."}, "notes": ["Sites are numbered by element in the order of the structure's list, and are given only where an element's atoms differ by 0.05 e or more.", "A Bader charge is not an oxidation state: in a salt it's usually smaller, and in an alloy it also counts how the atoms share the space.", "Our own script averages the atoms' charges, and gives any maximum of the density on a bond between two like atoms of a non-metal or metalloid to those atoms.", "Electrons between the atoms, as in an electride, count as an atom's unless the density has a maximum there."], "values": {"mean_charges_e": {"Ca": 1.26, "La": 0.98, "Ge": -1.68}, "charges_of_unlike_sites_e": {"Ca1": 1.33, "Ca2": 1.23, "La1": 0.54, "La2": 1.19, "Ge1": -1.71, "Ge2": -1.63, "Ge3": -1.69}, "mean_basin_volumes_Å3": {"Ca": 16.3, "La": 30.6, "Ge": 34.5}}, "structure": {"cell": {"a": 4.557, "b": 11.047, "c": 11.081}, "sites": [["Ca", "2a", 0, 0, 0], ["Ca", "4e", 0.5, 0.2471, 0.0748], ["La", "2a", 0, 0, 0.6534], ["La", "4d", 0, 0.176, 0.3252], ["Ge", "2b", 0.5, 0, 0.2105], ["Ge", "2b", 0.5, 0, 0.442], ["Ge", "4e", 0.5, 0.1165, 0.8249]], "relaxed_in": "r²SCAN", "starting_structure": "a calculated one from the Alexandria database"}, "ground_state": {"method": "r²SCAN", "program": "our DFT code", "energy_above_hull_meV_per_atom": 34, "magnetic_order": "none"}, "run_times": {"this_property": ["Our DFT code, r²SCAN single point with Bader charges (10 atoms, 350 k-points): 74 s on 4 vCPUs (AMD EPYC)."]}}